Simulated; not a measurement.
{"formula": "MgZrPd2Al2", "space_group": "P-3m1", "property": "plasma frequency and Fermi velocity", "method": {"name": "r²SCAN", "program": "The DFT code and BoltzTraP2 26.3.1", "known_error": "In our tests on 28 metals, its plasma frequencies missed the measured ones by 13% in the median and were mostly too high, most of all in the magnets Fe and FeSn, at 1.7 and 2.6 times the measured."}, "notes": ["BoltzTraP2 interpolated the bands from 231 irreducible k-points. The sums over the Fermi surface are at 300 K, without spin–orbit coupling. The plasma frequency is Drude's, unscreened. All electrons are taken to have one mean free path λ, which isn't calculated. Correlations that make electrons heavier are left out."], "structure": {"cell": {"a": 4.402, "c": 6.035}, "sites": [["Mg", "1a", 0, 0, 0], ["Zr", "1b", 0, 0, 0.5], ["Pd", "2d", "1/3", "2/3", 0.2425], ["Al", "2d", "1/3", "2/3", 0.7698]], "relaxed_in": "r²SCAN", "starting_structure": "a calculated one from the Alexandria database"}, "values": {"plasma_frequency_eV": 5.05, "rms_fermi_velocity_1e5_m_per_s": 5.43, "resistivity_times_mean_free_path_1e-16_ohm_m2": 11.1, "lowest_plasma_frequency_eV": 4.74, "highest_plasma_frequency_eV": 5.61, "resistivity_times_mean_free_path_along_best_axis_1e-16_ohm_m2": 9.31, "resistivity_times_mean_free_path_along_worst_axis_1e-16_ohm_m2": 12.2}, "ground_state": {"method": "r²SCAN", "program": "dft", "energy_above_hull_meV_per_atom": 109, "magnetic_order": "none"}, "notes_on_the_results": {"notes": ["The plasma frequency is 4.74 eV in the ab plane and 5.61 along c, with a root mean square of 5.05. On their own k-mesh, these sums have 0.56 states per eV and atom at the Fermi level.", "The resistivity times λ is 12.2 × 10⁻¹⁶ Ω m² in the ab plane and 9.31 along c, with a harmonic mean of 11.1."]}, "run_times": {"this_property": ["r²SCAN single point with band energies, 3 runs (6 atoms, 525 k-points): from 11 s (bands at 98 k-points) to 23 s (bands at 320 k-points) on 4 vCPUs (Intel Xeon), summing to 47 s.", "BoltzTraP2, band interpolation and Boltzmann transport, 2 runs (6 atoms, 6 bands): 9 s (98 irreducible k-points) and 9 s (231 irreducible k-points) on 4 vCPUs (AMD EPYC).", "Together these used 4.3 vCPU-minutes."]}}